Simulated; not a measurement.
{"formula": "La3ZnAlS7", "space_group": "P6_3", "property": "large polarons", "method": {"name": "r²SCAN, by Fröhlich's model and Feynman's solution of it, from the band masses, the Born charges and the vibrations at Γ", "program": "dft", "known_error": "In our tests on six simple semiconductors and halides, the electrons' coupling lay within 20% of the value that follows from measurements in five (listed by Devreese, arXiv:cond-mat/0004497) and was half of it in CuCl (whose measured phonon we took from memory), and holes, edges of d or f bands and compounds of Pb, Bi or Po weren't tested."}, "notes": ["Masses are in electron masses, at the polar phonons' energy from each band edge, and α is the Fröhlich coupling. The model leaves out short-range forces, which can trap a carrier whatever its α.", "Here k is in the reciprocal vectors of the cell that is given.", "The remaining notes are on the crystal's structure and ground state.", "A crystal with this formula and space group has been made, but this one began from another, predicted structure, and needn't have the same arrangement of atoms.", "The gap in r²SCAN is typically 20 to 30% too narrow, by our tests."], "structure": {"cell": {"a": 10.273, "c": 6.124}, "sites": [["La", "6c", 0.1381, 0.3753, 0], ["Zn", "2a", 0, 0, 0.0659], ["Al", "2b", "1/3", "2/3", 0.419], ["S", "2b", "1/3", "2/3", 0.7825], ["S", "6c", 0.0931, 0.2487, 0.5348], ["S", "6c", 0.1036, 0.5829, 0.2726]], "relaxed_in": "r²SCAN", "starting_structure": "a calculated one from the Alexandria database"}, "values": {"electron_frohlich_coupling": 2.38, "electron_polaron_binding_meV": 80, "electron_polaron_mass_m_e": 1.9, "hole_frohlich_coupling": 2.25, "hole_polaron_binding_meV": 76, "hole_polaron_mass_m_e": 2.0, "mean_longitudinal_polar_phonon_meV": 33}, "ground_state": {"method": "r²SCAN", "program": "dft", "energy_above_hull_meV_per_atom": 7, "magnetic_order": "none"}, "notes_on_the_results": {"notes": ["ε∞ is 6.13 and ε₀ is 15.3, and 1/ε∞ − 1/ε₀, as a mean over directions, is 0.0978. The longitudinal polar modes that screen most lie between 21 and 55 meV.", "Electrons, at K: the conductivity mass is 1.1, and α uses ⟨√m⟩² = 1.3. Summed over the polar modes, α is 2.38, and with a mean phonon of 32 meV the length √(ħ/2mω) is 9.5 Å. The polaron is bound by 79.6 meV, and its mass is 1.9. With the band's anisotropy, the coupling adds to the polaron's mass, to first order, as α = 2.73 would in a round band. By direction and band, the masses run from about 0.80 to 4.3 or more, so one mass stands for them only roughly.", "Holes, at a point near k = (0, 0, 0.06): the conductivity mass is 1.3, and α uses ⟨√m⟩² = 1.2, over 2 bands. Summed over the polar modes, α is 2.25, and with a mean phonon of 33 meV the length √(ħ/2mω) is 9.9 Å. The polaron is bound by 75.9 meV, and its mass is 2.0. The bands' mixing, which is left out, would make the polaron heavier.", "Each band within 0.12 eV of an edge is calculated out to 0.4 Å⁻¹ from it, and interpolated smoothly between the calculated directions. The conductivity mass is from the carriers' mean squared speed in those bands, by Boltzmann's weights. Their kT is set to two fifths of the phonons' energy, so that a parabolic band's current would be carried at that energy.", "For the coupling and the range of masses, a band is taken as a parabola in each direction, which understates α and the polaron's mass where it flattens further out. Where it doesn't reach the phonons' energy, the parabola is fitted where it comes nearest to that, and is rough. In the coupling, a split-off band counts by its Boltzmann factor at 300 K, or is left out if it's over 0.04 eV away and flat in some direction. A polaron's mass is the conductivity mass times the factor that Feynman's whole solution gives for the ellipsoid that best fits its band."]}, "run_times": {"this_property": ["r²SCAN DFPT Γ-point phonons, permittivity and Born charges with their ground state (24 atoms, 45 k-points, further k-points of its own for the field's response): 2.9 min on 16 vCPUs (Intel Xeon).", "r²SCAN single point with band energies, 2 runs (24 atoms, 36 k-points): 53 s (bands at 71 k-points) and 53 s (bands at 64 k-points) on 16 vCPUs (Intel Xeon).", "r²SCAN single point with band energies, 3 runs (24 atoms, 36 k-points): from 26 s (bands at 1 k-point) to 34 s (bands at 6 k-points) on 4 vCPUs (Intel Xeon), summing to 93 s.", "Together these used 81 vCPU-minutes."]}}